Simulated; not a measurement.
{"formula": "K3Na2OsO6", "space_group": "C2/m", "property": "effective masses", "method": {"name": "r²SCAN without spin–orbit coupling or phonons, as the bare bands' conductivity masses, averaged over each edge's carriers at 300 K", "program": "The DFT code and BoltzTraP2 26.3.1", "known_error": "We have no test on magnets or on bands as narrow as its holes', whose masses depend strongly on the functional, and whose real carriers often hop as small polarons."}, "notes": ["A carrier's mass is the harmonic mean over directions.", "The distance to the next band is the least at one k-point, among the states within 0.1 eV of the edge.", "Spin–orbit coupling on its heavy atoms can change the masses markedly.", "The moments are held in their order, which a real crystal may have lost at 300 K. Another order, even of nearly the same energy, can halve or double a heavy mass.", "The remaining notes are on the crystal's structure and ground state.", "The magnetic orders were compared without spin–orbit coupling, which is strong on Os, and can change which is lowest.", "r²SCAN can choose the wrong magnetic order, or give one to a crystal that really has none."], "caution": "Some of these results are doubtful; see the notes after them.", "values": {"electron_mass_mₑ": 3.0, "electron_masses_by_direction_mₑ": {"along a": 1.9, "along b": 2.3, "normal to the ab plane": 26}, "electron_density_of_states_mass_mₑ": 4.3, "effective_density_of_conduction_states_at_300_K_per_cm3": 2.2e+20, "distance_to_the_next_conduction_band_of_its_spin_eV": 0.08, "hole_mass_mₑ": 3.8, "hole_masses_by_direction_mₑ": {"along b": 1.9, "at 7° from a": 4.4, "at 7° from the normal to the ab plane": 32}, "hole_density_of_states_mass_mₑ": 7.5, "effective_density_of_valence_states_at_300_K_per_cm3": 5.2e+20, "distance_to_the_next_valence_band_of_its_spin_eV": 1.35}, "structure": {"cell": {"a": 5.819, "b": 10.064, "c": 6.143, "beta": 107.98}, "sites": [["K", "2a", 0, 0, 0], ["K", "4g", 0, 0.3217, 0], ["Na", "4h", 0, 0.1681, 0.5], ["Os", "2d", 0, 0.5, 0.5], ["O", "4i", 0.2997, 0, 0.6871], ["O", "8j", 0.1975, 0.3638, 0.6857]], "relaxed_in": "r²SCAN", "starting_structure": "a calculated one from the Alexandria database"}, "ground_state": {"method": "r²SCAN", "program": "dft", "energy_above_hull_meV_per_atom": 8, "magnetic_order": "antiferromagnetic"}, "notes_on_the_results": {"notes": ["The gap of these bands, 0.11 eV, is well under HSE06's, 1.34, but HSE06 can overstate the gaps of such compounds, so either may be the nearer.", "The real crystal may be a metal, without these band edges.", "The magnetic cell is twice as large as the crystal's primitive cell. That folds the bands, so the next band can be the same one, brought from another wavevector.", "The remaining notes are on the crystal's structure and ground state.", "Without a U, the gap in r²SCAN of a compound with moments on an open d shell can be several times too narrow."]}, "run_times": {"this_property": ["r²SCAN single point with band energies, 6 runs (24 atoms, 324 k-points, spin-polarised): from 51 s (bands at 47 k-points) to 1.9 min (bands at 277 k-points) on 16 vCPUs (Intel Xeon), summing to 8.0 min.", "BoltzTraP2, band interpolation and Boltzmann transport (24 atoms, 8 bands, 539 irreducible k-points): 7 s on 4 vCPUs (Intel Xeon).", "Together these used 2.1 vCPU-hours."]}}